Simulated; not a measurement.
{"formula": "EuMgPb", "space_group": "Pnma", "property": "relaxed structure and formation energy", "method": {"name": "r²SCAN", "program": "our DFT code", "known_error": "On alloys and other crystals with few anions or none in our tests, it missed measured formation enthalpies by 0.05 eV per atom and volumes by 1.5% on average. Its competing phases and elements may have used one too. Put on one zero, their energies agreed within 0.13 meV per atom in nine of ten, but about one magnetic run in fifty ended in another state."}, "notes": ["A learned potential took the relaxation's first steps, and DFT finished it. No distortion of lower symmetry was looked for, except any that an order of spins or orbitals brings, so the crystal may be unstable against one.", "The hull is built from a list of measured and predicted phases of these elements, in the same method. Most of those were relaxed by a learned potential and then loosely by DFT, which in a few left the potential's cell as it was.", "Without spin–orbit coupling, which lowers free atoms of Tl, Pb, Bi and Po, the cohesive energy is too high.", "The states at the Fermi level are averaged over about 0.1 eV.", "r²SCAN puts Eu's filled 4f levels too high, which narrows the gap of a compound of divalent Eu or closes it, and its volume can be 5% too small.", "r²SCAN can choose the wrong magnetic order in a metal."], "caution": "Some of these results are doubtful; see the notes after them.", "values": {"formation_energy_eV_per_atom": -0.591, "energy_above_hull_meV_per_atom": 0, "cohesive_energy_eV_per_atom": 2.83, "band_gap_eV": 0.0, "states_at_fermi_level_per_eV_per_atom": 0.28, "unenhanced_sommerfeld_coefficient_mJ_per_K2_per_mol_of_atoms": 0.66, "density_g_per_cm3": 7.29, "volume_Å3_per_atom": 29.13, "magnetic_order": "ferromagnetic", "kind_of_order_is_decided_in_this_method": false, "net_moment_μB_per_formula_unit": 7.02, "formation_energy_with_spin_orbit_eV_per_atom": -0.61, "band_gap_with_spin_orbit_eV": 0.0, "states_at_fermi_level_with_spin_orbit_per_eV_per_atom": null, "dimensions_of_bonding": 3, "is_polar": false, "nearest_neighbours_Å": {"Mg–Pb": 2.96, "Eu–Pb": 3.38}, "neighbours": {"Eu": "5 Pb (1 at 3.38, 2 at 3.41 and 2 at 3.48 Å) and 6 Mg at 3.51 to 3.81 Å", "Mg": "4 Pb (2 at 2.96 and 2 at 3.07 Å), 6 Eu at 3.51 to 3.81 Å and 2 Mg at 3.60 Å", "Pb": "4 Mg (2 at 2.96 and 2 at 3.07 Å) and 5 Eu (1 at 3.38, 2 at 3.41 and 2 at 3.48 Å)"}, "lowest_mixture_of_other_formulas": [{"formula": "Eu4MgPb3", "space_group": "I4/mcm", "share_of_atoms": 0.533, "formation_energy_eV_per_atom": -0.67, "structure_is_by_analogy": true}, {"formula": "EuMg2Pb2", "space_group": "P4/nmm", "share_of_atoms": 0.333, "formation_energy_eV_per_atom": -0.4, "structure_is_by_analogy": true}, {"formula": "Mg", "share_of_atoms": 0.133}], "energy_above_that_mixture_meV_per_atom": -100}, "structure": {"cell": {"a": 8.039, "b": 4.851, "c": 8.963}, "sites": [["Eu", "4c", 0.0143, 0.25, 0.191], ["Mg", "4c", 0.1485, 0.25, 0.5661], ["Pb", "4c", 0.2697, 0.25, 0.8914]], "relaxed_in": "r²SCAN", "before_relaxation": {"source": "a calculated one from the Materials Project", "space_group": "Pnma", "cell": {"a": 8.14, "b": 4.936, "c": 9.016}, "sites": [["Eu", "4c", 0.0191, 0.25, 0.1846], ["Mg", "4c", 0.1531, 0.25, 0.5664], ["Pb", "4c", 0.2712, 0.25, 0.8869]]}}, "notes_on_the_results": {"notes": ["The values with spin–orbit coupling rest on a further run, with no atom moved and the spins started along c. All the others leave it out. In our tests on six compounds, our DFT code and VASP differed by 0.01 eV per atom on average in the coupling's effect on the formation energy. The states vary steeply with energy near the Fermi level, so their average can be far from the density at that level itself.", "The formation energy is relative to distorted bcc Eu (antiferromagnetic in r²SCAN), hcp Mg and fcc Pb.", "Learned potentials relaxed some other structures of this formula and put them higher, and DFT didn't calculate them. The nearest is in space group P-62m, and is estimated to lie about 200 meV per atom higher.", "The relaxed crystal is itself among the listed phases, one from the Materials Project, and the Materials Project or the COD lists a sample in its space group.", "The magnetic order is undecided, since the lowest states are too close to rank with confidence.", "It has no gap, as the valence and conduction bands overlap, by at least 0.51 eV.", "With spin–orbit coupling it has no gap, as the valence and conduction bands, of both spins together, overlap by at least 0.53 eV. Without it there is none, as they overlap by at least 0.49 eV. The two overlaps come from different k-points, so a change in them needn't all be the coupling's."]}, "run_times": {"relaxation_and_ground_state": ["Our DFT code, r²SCAN single point (12 atoms, 45 k-points, spin-polarised): 16 s on 4 vCPUs (AMD EPYC).", "Our DFT code, r²SCAN single point, 17 runs (spin-polarised): from 12 s (12 atoms, 144 k-points, light settings) to 1.9 min (48 atoms, 48 k-points, light settings) on 16 vCPUs (AMD EPYC), summing to 9.4 min.", "Our DFT code, r²SCAN relaxation, 3 runs (spin-polarised): from 27 s (12 atoms, 108 k-points, 5 steps) to 1.8 min (24 atoms, 128 k-points, 4 steps) on 16 vCPUs (AMD EPYC), summing to 3.5 min.", "Our DFT code, r²SCAN single point with band energies, 3 runs (12 atoms, 256 k-points, spin-polarised): from 25 s (bands at 14 k-points) to 57 s (bands at 137 k-points) on 16 vCPUs (AMD EPYC), summing to 1.9 min.", "Our DFT code, r²SCAN single point with density of states (12 atoms, 54 k-points, 432-point k-mesh for the density of states, spin-polarised): 19 s on 16 vCPUs (AMD EPYC).", "Our DFT code, r²SCAN+SOC single point with density of states (12 atoms, 54 k-points, 432-point k-mesh for the density of states): 7.7 min on 16 vCPUs (AMD EPYC).", "Our DFT code, r²SCAN+SOC single point with band energies (12 atoms, 54 k-points, bands at 19 k-points): 3.5 min on 16 vCPUs (AMD EPYC).", "Together these used 7.0 vCPU-hours."]}}